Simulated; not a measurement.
{"formula": "Ca2Pd6GeB", "space_group": "R-3m", "property": "relaxed structure and formation energy", "method": {"name": "r²SCAN", "program": "dft", "known_error": "On alloys and other crystals with few anions or none in our tests, it missed measured formation enthalpies by 0.05 eV per atom and volumes by 1.5% on average. Its competing phases and elements may have used any of our builds. Put on one zero, their energies agreed within 0.13 meV per atom in nine of ten, but about one magnetic run in fifty ended in another state."}, "notes": ["A learned potential took the relaxation's first steps, and DFT finished it. No distortion of lower symmetry was looked for, except any that an order of spins or orbitals brings, so the crystal may be unstable against one.", "The hull is built from a list of measured and predicted phases of these elements, in the same method. Most of those were relaxed by a learned potential and then loosely by DFT, which in a few left the potential's cell as it was.", "In our tests the cohesive energies of 22 transition metals missed by 0.4 eV per atom on average, and a compound carries its elements' errors in proportion.", "The states at the Fermi level are averaged over about 0.1 eV.", "Our list of phases has no other structure of this formula, so none was compared."], "values": {"formation_energy_eV_per_atom": -0.645, "energy_above_hull_meV_per_atom": 52, "cohesive_energy_eV_per_atom": 4.53, "band_gap_eV": 0.0, "states_at_fermi_level_per_eV_per_atom": 0.36, "unenhanced_sommerfeld_coefficient_mJ_per_K2_per_mol_of_atoms": 0.86, "density_g_per_cm3": 7.57, "volume_Å3_per_atom": 17.6, "magnetic_order": "none", "dimensions_of_bonding": 3, "is_polar": false, "nearest_neighbours_Å": {"Pd–B": 2.07, "Pd–Ge": 2.5, "Ca–Pd": 3.03}, "neighbours": {"Ca": "12 Pd (6 at 3.03, 3 at 3.38 and 3 at 3.61 Å), 3 Ge at 3.46 Å and 3 Ca at 3.85 Å", "Pd": "1 B at 2.07 Å, 1 Ge at 2.50 Å, 6 Pd (2 at 2.76, 2 at 2.87 and 2 at 2.99 Å) and 4 Ca (2 at 3.03, 1 at 3.38 and 1 at 3.61 Å)", "Ge": "6 Pd at 2.50 Å and 6 Ca at 3.46 Å [distorted icosahedron]", "B": "6 Pd at 2.07 Å [BPd₆ octahedron]"}, "lowest_mixture_of_other_formulas": [{"formula": "Ca2Pd6B", "space_group": "Fm-3m", "share_of_atoms": 0.634, "formation_energy_eV_per_atom": -0.699, "structure_is_from": "Alexandria"}, {"formula": "CaPd5Ge3", "space_group": "Pnma", "share_of_atoms": 0.207, "formation_energy_eV_per_atom": -0.67, "structure_is_from": "OQMD"}, {"formula": "CaPd2Ge", "space_group": "Pnma", "share_of_atoms": 0.125, "formation_energy_eV_per_atom": -0.793, "structure_is_from": "Alexandria"}, {"formula": "CaB6", "space_group": "Pm-3m", "share_of_atoms": 0.034, "formation_energy_eV_per_atom": -0.477, "structure_is_from": "the Materials Project"}], "energy_above_that_mixture_meV_per_atom": 52}, "structure": {"cell": {"a": 5.746, "c": 18.469}, "sites": [["Ca", "6c", 0, 0, 0.2804], ["Pd", "18h", 0.1598, 0.8402, 0.1047], ["Ge", "3a", 0, 0, 0], ["B", "3b", 0, 0, 0.5]], "relaxed_in": "r²SCAN", "before_relaxation": {"source": "a calculated one from the Alexandria database", "space_group": "R-3m", "cell": {"a": 5.803, "c": 18.614}, "sites": [["Ca", "6c", 0, 0, 0.2794], ["Pd", "18h", 0.1605, 0.8395, 0.1042], ["Ge", "3a", 0, 0, 0], ["B", "3b", 0, 0, 0.5]]}}, "notes_on_the_results": {"notes": ["The formation energy is relative to fcc Ca, fcc Pd (ferromagnetic in r²SCAN, unlike the real metal; the moments lower that metal by about 10 meV per Pd atom), diamond Ge and α-rhombohedral B.", "No lower state came from starting with parallel spins."]}, "run_times": {"relaxation_and_ground_state": ["The learned potential PET-MAD, first guess at the structure, which DFT may not use (10 atoms): 15 s on 4 vCPUs (AMD EPYC).", "r²SCAN single point, 5 runs (10 atoms): from 9 s (200 k-points, light settings) to 24 s (675 k-points) on 4 vCPUs (AMD EPYC), summing to 69 s.", "r²SCAN relaxation (10 atoms, 245 k-points, 6 steps): 8 s on 16 vCPUs (AMD EPYC).", "r²SCAN single point with band energies (10 atoms, 245 k-points, bands at 165 k-points): 13 s on 16 vCPUs (AMD EPYC).", "Together these used 11 vCPU-minutes."]}}